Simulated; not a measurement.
{"formula": "Cs2Th(NO3)6", "space_group": "P2_1/c", "property": "band gap", "method": {"name": "HSE06, without phonons or spin–orbit coupling, but for the values that name the coupling", "program": "dft", "known_error": "In our tests on crystals other than halides to which it gave 4 to 6 eV, HSE06 missed 14 measured band gaps by 0.4 eV on average, nearly always too narrow, and 28 edges of absorption by as much, either way."}, "notes": ["The nitrate ion also absorbs light near 4.1 eV, by an excitation within the ion, which a band gap leaves out (in water at 303 nm: Holliman et al., 2017, Sci. Rep. 7, 11105).", "The change that spin–orbit coupling makes to the gap is from HSE06 made self-consistent with it.", "Coordinates of k are in the reciprocal axes of the conventional cell."], "structure": {"cell": {"a": 8.278, "b": 7.236, "c": 15.675, "beta": 120.63}, "sites": [["Cs", "4e", 0.355, 0.2387, 0.3383], ["Th", "2a", 0, 0, 0], ["N", "4e", 0.115, 0.7387, 0.8913], ["N", "4e", 0.2051, 0.7467, 0.1758], ["N", "4e", 0.3353, 0.2444, 0.062], ["O", "4e", 0.0205, 0.6136, 0.3519], ["O", "4e", 0.0309, 0.7303, 0.1147], ["O", "4e", 0.1402, 0.6247, 0.8429], ["O", "4e", 0.1771, 0.7211, 0.9836], ["O", "4e", 0.2263, 0.2309, 0.5956], ["O", "4e", 0.282, 0.6078, 0.6654], ["O", "4e", 0.2955, 0.633, 0.2392], ["O", "4e", 0.3107, 0.0934, 0.0141], ["O", "4e", 0.4536, 0.1449, 0.5725]], "relaxed_in": "r²SCAN", "starting_structure": "a measured one from the Crystallography Open Database"}, "values": {"band_gap_eV": 5.81, "gap_type": "direct", "valence_top_at": "zone-boundary point k = (0.5, 0, 0)", "conduction_bottom_at": "zone-boundary point k = (0.5, 0, 0)", "least_direct_gap_eV": 5.81, "band_gap_with_spin_orbit_eV": 5.8, "least_direct_gap_with_spin_orbit_eV": 5.8}, "ground_state": {"method": "r²SCAN", "program": "dft", "energy_above_hull_meV_per_atom": 0, "band_gap_eV": 4.31, "band_gap_with_spin_orbit_eV": 4.3, "magnetic_order": "none"}, "notes_on_the_results": {"notes": ["The conduction bands are as low at Γ, to within 0.01 eV."]}, "run_times": {"this_property": ["HSE06 single point with band energies, 2 runs (54 atoms, 8 k-points): 31 s (bands at 1 k-point) and 38 s (bands at 4 k-points) on 32 vCPUs (AMD EPYC).", "HSE06+SOC single point with band energies (54 atoms, 8 k-points, bands at 1 k-point): 2.9 min on 32 vCPUs (AMD EPYC).", "Together these used 2.2 vCPU-hours."]}}